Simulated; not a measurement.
{"material": "amorphous N₅₅Si₄₀H₅ at 2.577 g/cm³", "nominal_atomic_percent": {"H": 5.0, "N": 55.0, "Si": 40.0}, "how_its_cells_were_made": "Learned potentials (NEPs) cooled 6 melts of about 104 atoms (starting temperature 4000 K) at 8.8 to 35 K/ps, at the stated density. Of several coolings of each, the amorphous one of lowest energy was annealed by the learned potential PET-MAD. The amorphous ones were 6 from the NEP fitted to PBEsol. VASP, in r²SCAN+rVV10 without spin, then relaxed each glass's atoms at 0 K. Springs hindered gas molecules from forming while it was hot. The density is an input. So fast a quench leaves far more dangling bonds than a real film has, and the composition may really crystallise or unmix.", "cell": "Number 2 of 6. One cell's values scatter about the glass's.", "atoms_in_the_cell": {"H": 5, "N": 57, "Si": 42}, "structure": {"method": "A learned potential's quench, last relaxed in r²SCAN+rVV10 by our DFT code.", "cubic_cell_side_angstrom": 10.851, "positions_angstrom": {"H": [[0.18, 10.45, 7.79], [1.66, 9.53, 4.84], [10.61, 2.29, 7.79], [4.91, 9.95, 0.62], [2.02, 0.78, 0.31]], "N": [[5.59, 7.17, 6.27], [5.52, 7.07, 8.82], [10.39, 4.67, 9.46], [7.63, 8.56, 10.03], [7.63, 0.21, 10.03], [3.26, 8.36, 7.92], [9.64, 2.68, 0.7], [6.39, 4.47, 7.3], [6.47, 3.1, 4.82], [7.97, 5.89, 9.12], [4.81, 8.49, 3.61], [2.75, 0.43, 8.61], [3.09, 7.17, 5.32], [3.07, 10.84, 3.27], [7.16, 0.44, 5.65], [4.17, 4.17, 0.73], [7.5, 4.46, 2.43], [0.65, 9.55, 7.72], [1.15, 9.19, 4.03], [8.19, 3.0, 8.99], [10.41, 7.01, 8.55], [3.28, 6.85, 10.59], [0.14, 0.58, 2.31], [8.24, 1.69, 3.08], [7.81, 5.86, 4.86], [2.83, 2.88, 8.48], [9.45, 4.93, 6.84], [9.49, 10.26, 4.46], [5.08, 5.37, 4.02], [5.09, 1.65, 6.95], [8.24, 9.96, 1.97], [5.46, 0.63, 3.64], [3.84, 5.59, 8.05], [1.36, 3.42, 1.93], [5.69, 9.4, 0.97], [8.73, 9.45, 7.38], [1.45, 5.06, 7.05], [10.31, 5.32, 3.46], [3.95, 1.73, 1.21], [3.97, 6.87, 2.04], [10.85, 2.07, 8.76], [1.4, 1.52, 10.84], [3.94, 3.88, 6.08], [1.11, 6.35, 1.79], [4.42, 9.89, 5.83], [9.72, 7.94, 3.03], [6.08, 10.03, 7.96], [7.51, 8.68, 4.7], [3.71, 2.93, 3.34], [6.82, 2.53, 0.62], [10.05, 7.74, 5.77], [5.32, 2.06, 9.59], [7.0, 7.41, 2.35], [9.14, 6.25, 0.79], [1.95, 9.07, 1.31], [2.25, 5.04, 4.14], [6.17, 6.12, 0.34]], "Si": [[4.13, 1.68, 8.4], [3.09, 3.2, 1.73], [1.6, 10.09, 2.61], [7.08, 1.86, 9.86], [5.11, 2.68, 0.35], [6.89, 1.46, 4.25], [1.06, 4.9, 2.87], [7.36, 9.82, 0.42], [5.72, 0.05, 6.64], [6.94, 7.23, 5.28], [3.8, 7.05, 8.99], [10.26, 6.56, 2.17], [9.8, 5.87, 5.23], [6.76, 4.68, 4.03], [10.14, 8.34, 7.43], [7.48, 5.96, 1.48], [4.11, 8.23, 6.34], [5.42, 8.13, 2.06], [0.36, 2.04, 1.3], [5.44, 5.92, 7.54], [4.09, 1.32, 2.88], [4.43, 10.1, 4.11], [1.59, 6.0, 5.5], [1.64, 1.79, 9.17], [4.46, 5.85, 0.63], [10.41, 8.74, 4.4], [8.25, 9.96, 5.68], [5.54, 3.21, 6.33], [8.1, 2.87, 1.74], [8.0, 4.53, 8.0], [9.77, 3.06, 9.77], [9.51, 6.13, 9.88], [8.11, 8.56, 3.01], [10.79, 5.36, 7.88], [6.84, 7.01, 9.8], [2.28, 9.73, 8.13], [4.11, 6.87, 3.89], [2.93, 4.29, 7.47], [9.33, 0.26, 2.9], [2.36, 7.47, 1.19], [7.53, 9.79, 8.71], [3.75, 4.22, 4.42]]}}, "density": {"method": "It's an input.", "g_per_cm3": 2.58}, "pressure": {"method": "The static pressure at that density, in r²SCAN+rVV10 by our DFT code.", "known_error": "It was within 1.5 GPa of VASP's in 19 films. It depends on the quench, and isn't a prediction of a deposited film's stress.", "gpa": -9.9}, "thermal_conductivity": {"method": "Calculated by the harmonic theory of Allen and Feldman, in r²SCAN+rVV10 without spin, by our plane-wave PAW DFT code. That relaxed the cell's atoms again at its volume, to 0.003 eV/Å, and found its force constants by perturbation theory, at 500 eV and the k-point (¼, ¼, ¼). They were interpolated to 4×4×4 wavevectors, with the long-ranged forces of the Born charges. A mode's diffusivity sums its couplings to the others by the heat flux, and we gave that sum's delta function a Gaussian's standard deviation of 1.7 meV, which is four spacings of the lower half of the modes. The modes have Bose–Einstein statistics, and the structure is frozen at every temperature. Anharmonicity, the long free paths of sound waves, any electrons' heat and a film's interfaces are left out.", "known_error": "It failed its check, and can read far too low. For 17 films of silicon nitride, silicon and carbon at room temperature, it gave a median 0.7 of the measured value, and 0.4 to 1.0 for eight in ten. It told them apart no better than one constant does. Hydrogenated silicon came out at a third of the measured value, and a bulk diamond-like carbon at under a tenth. Three carbon films read 0.8 to 1.5 at room temperature, and 0.4 to 0.9 at 100 K.", "cautions": ["Some of these results are doubtful; see the notes after them."], "at_300_k_w_per_m_k": 1.26, "along_x_y_and_z_at_300_k_w_per_m_k": [1.29, 1.26, 1.24], "by_temperature_w_per_m_k": {"100 K": 0.458, "150 K": 0.746, "200 K": 0.971, "250 K": 1.14, "300 K": 1.26, "400 K": 1.43, "500 K": 1.53, "600 K": 1.59}, "notes_on_the_results": {"cautions": ["In this cell, halving or doubling the Gaussian changes the value at 100 K by 18%."]}}, "dielectric_response": {"method": "Perturbation theory in r²SCAN+rVV10 by our DFT code, on a shifted 2×2×2 mesh, with the ions' part from the harmonic modes at Γ. One soft mode can dominate that part in a cell.", "known_error": "These weren't checked against measurements, and defect levels in a quenched cell's gap can inflate them. In 16 cells the electronic constant was a median 7% above that of a method in VASP, and the static one 11%.", "electronic_dielectric_constant": 3.93, "static_dielectric_constant": 7.89, "mean_born_charges_e": {"H": 0.31, "N": -2.38, "Si": 3.2}}, "run_times": ["r²SCAN+rVV10 relaxation, perturbation theory with a field and Allen–Feldman sums in our DFT code (104 atoms): 630 s on 16 vCPUs (AMD EPYC)."]}